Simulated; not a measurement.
{"formula": "In2SnTe", "space_group": "I-42d", "property": "band gap under pressure", "method": {"name": "r²SCAN+rVV10, from cells of slightly less and more volume with the shape and atoms relaxed, at 0 K", "program": "dft", "known_error": "In our tests of r²SCAN on nine mostly stiff crystals without moments, the gap's dE/d ln V was on average 1.0 eV from the measured one and its dE/dP 7 meV per GPa, though a soft crystal's error per GPa can be many times that."}, "notes": ["The remaining notes are on the crystal's structure and ground state.", "With spin–orbit coupling a gap in r²SCAN+rVV10 is usually too narrow, so it needn't be nearer the real one than the gap without."], "caution": "Some of these results are doubtful; see the notes after them.", "values": {"gap_slope_with_pressure_meV_per_GPa": 140, "gap_slope_with_log_volume_eV": -5.38, "least_direct_gap_slope_with_log_volume_eV": -5.38, "hydrostatic_bulk_modulus_GPa": 38.5}, "structure": {"cell": {"a": 6.566, "c": 13.314}, "sites": [["In", "8d", 0.2298, 0.25, 0.125], ["Sn", "4a", 0, 0, 0], ["Te", "4b", 0, 0, 0.5]], "relaxed_in": "r²SCAN+rVV10", "starting_structure": "a calculated one from the Alexandria database"}, "ground_state": {"method": "r²SCAN+rVV10", "program": "dft", "energy_above_hull_meV_per_atom": 21, "band_gap_eV": 0.12, "band_gap_with_spin_orbit_eV": 0.0, "magnetic_order": "none"}, "notes_on_the_results": {"notes": ["With 1% less and more volume (steps of 0.01 in ln V), and the shape and atoms relaxed, the pressure changes by +0.40 and −0.37 GPa, which is a bulk modulus of 38.5 GPa. Each 1% of volume changes a by 0.35% and c by 0.31%.", "The r²SCAN+rVV10 gap changes by +54 meV when squeezed and by −54 meV when stretched, so dE/d ln V is −5.38 eV and dE/dP is 139.7 meV per GPa.", "The gap stays direct, so the least direct gap has nearly the same slope.", "Spin–orbit coupling closes the gap in r²SCAN+rVV10, so these values, which leave it out, may be far off.", "The remaining notes are on the crystal's structure and ground state.", "In r²SCAN+rVV10, a gap as narrow as this crystal's is often half the real one, or less."]}, "run_times": {"this_property": ["r²SCAN+rVV10 relaxation in a fixed cell, 5 runs (8 atoms, 147 k-points): from 18 s to 49 s (both of those: 1 step) on 16 vCPUs, summing to 2.7 min.", "r²SCAN+rVV10 single point with band energies, 3 runs (8 atoms): from 13 s (75 k-points, bands at 61 k-points) to 16 s (147 k-points, bands at 90 k-points) on 16 vCPUs (AMD EPYC), summing to 44 s.", "Together these used 54 vCPU-minutes."]}}